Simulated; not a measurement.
{"formula": "Ca2Au5Ge2", "space_group": "P4/mmm", "property": "plasma frequency and Fermi velocity", "method": {"name": "r²SCAN", "program": "The DFT code and BoltzTraP2 26.3.1", "known_error": "In our tests on 28 metals, its plasma frequencies missed the measured ones by 13% in the median and were mostly too high, most of all in the magnets Fe and FeSn, at 1.7 and 2.6 times the measured."}, "notes": ["BoltzTraP2 interpolated the bands from 1800 irreducible k-points. The sums over the Fermi surface are at 300 K, without spin–orbit coupling. The plasma frequency is Drude's, unscreened. All electrons are taken to have one mean free path λ, which isn't calculated. Correlations that make electrons heavier are left out."], "structure": {"cell": {"a": 4.482, "c": 9.091}, "sites": [["Ca", "1a", 0, 0, 0], ["Ca", "1b", 0, 0, 0.5], ["Au", "1c", 0.5, 0.5, 0], ["Au", "4i", 0, 0.5, 0.225], ["Ge", "2h", 0.5, 0.5, 0.3617]], "relaxed_in": "r²SCAN", "starting_structure": "a calculated one from the Alexandria database"}, "values": {"plasma_frequency_eV": 5.52, "rms_fermi_velocity_1e5_m_per_s": 9.71, "resistivity_times_mean_free_path_1e-16_ohm_m2": 16.2, "lowest_plasma_frequency_eV": 5.32, "highest_plasma_frequency_eV": 5.62, "resistivity_times_mean_free_path_along_best_axis_1e-16_ohm_m2": 15.5, "resistivity_times_mean_free_path_along_worst_axis_1e-16_ohm_m2": 17.8}, "ground_state": {"method": "r²SCAN", "program": "dft", "energy_above_hull_meV_per_atom": 79, "magnetic_order": "none"}, "notes_on_the_results": {"notes": ["The plasma frequency is 5.62 eV in the ab plane and 5.32 along c, with a root mean square of 5.52. On their own k-mesh, these sums have 0.25 states per eV and atom at the Fermi level.", "The resistivity times λ is 15.5 × 10⁻¹⁶ Ω m² in the ab plane and 17.8 along c, with a harmonic mean of 16.2."]}, "run_times": {"this_property": ["r²SCAN single point with band energies (9 atoms, 216 k-points, bands at 50 k-points): 10 s on 4 vCPUs (AMD EPYC).", "r²SCAN single point with band energies, 9 runs (9 atoms, 216 k-points): from 11 s (bands at 126 k-points) to 24 s (bands at 320 k-points) on 16 vCPUs (AMD EPYC), summing to 2.8 min.", "BoltzTraP2, band interpolation and Boltzmann transport, 5 runs (9 atoms, 6 bands): from 11 s (288 irreducible k-points) to 48 s (1,800 irreducible k-points) on 4 vCPUs (Intel Xeon), summing to 1.7 min.", "Together these used 53 vCPU-minutes."]}}